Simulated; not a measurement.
{"formula": "SbF3", "space_group": "Ama2", "property": "relaxed structure and ground state", "method": {"name": "vdW-DF3-opt2", "program": "VASP 6.6.1", "in_general": "The crystal is relaxed with density functional theory in VASP, a plane-wave PAW code, using vdW-DF3-opt2, a nonlocal van der Waals functional, with spin. DFT starts from a learned potential's guess (PET-MAD or PET-OMat) where that lies near the starting structure, and from the starting structure too where the guess goes far. A few collinear magnetic orders are tried wherever a moment survives, and the relaxation keeps the starting symmetry unless such an order lowers it. All this is at 0 K, for perfectly ordered crystals, without zero-point energy, spin–orbit coupling or a Hubbard U. VASP gives the energies, forces and stresses, and our own optimiser moves the atoms and the cell, with the stress corrected for the finite cutoff."}, "structure": {"cell": {"a": 7.178, "b": 7.346, "c": 4.818}, "sites": [["Sb", "4b", 0.25, 0.2102, 0], ["F", "4b", 0.25, 0.466, 0.1507], ["F", "8c", 0.0678, 0.3049, 0.7199]], "relaxed_in": "vdW-DF3-opt2", "starting_structure": "a measured one from the Crystallography Open Database", "before_relaxation": {"space_group": "Ama2", "cell": {"a": 7.26, "b": 7.46, "c": 4.95}, "sites": [["Sb", "4b", 0.25, 0.2138, 0], ["F", "4b", 0.25, 0.4474, 0.153], ["F", "8c", 0.0685, 0.294, 0.7398]]}}, "values": {"volume_Å3_per_atom": 15.88, "density_g_per_cm3": 4.67, "formation_energy_eV_per_atom": -2.413, "band_gap_eV": 4.55, "least_direct_gap_eV": 4.81, "magnetic_order": "none"}, "measured": ["Measured at an unlisted temperature: a = 7.260 Å, b = 7.460 Å and c = 4.950 Å (Journal of the Chemical Society A: Inorganic, Physical, Theoretical, page 2751, 1970; COD 1527327). The relaxed volume is 5.2% smaller. In the measured cell, the relaxed fractional coordinates put every atom within 0.15 Å of its measured place. One Sb atom's 3 nearest F in the measured crystal lie at a mean of 1.92 Å, and in the relaxed one the same atoms lie at a mean of 2.01 Å. Either the calculation or the measurement may be at fault, since published coordinates are often much less sure than the cell."], "notes_on_the_results": {"notes": ["Relaxed SbF₃: space group Ama2, 8 atoms in the primitive cell, 15.88 Å³ per atom, 4.67 g/cm³", "Neighbours: Sb has 6 F (3 at 2.00 to 2.01 and 3 at 2.46 to 2.52 Å) [SbF₃ trigonal pyramid]. F1 has 2 Sb at 2.01 and 2.46 Å (158° apart). F2 has 2 Sb at 2.00 and 2.52 Å (149° apart).", "The strongest bonds, judged by their lengths, form chains, and the shortest contact between those is Sb–F at 2.52 Å.", "Formation energy: −2.413 eV per atom, from rhombohedral Sb (space group R-3m) and F₂ molecules.", "Magnetism: no moments survive from a start with parallel spins.", "Band gap (vdW-DF3-opt2): 4.55 eV, indirect, from a point near k = (0.25, 1, 0) to Γ. The least direct gap is 4.81 eV, at a point near k = (0.25, 0.83, 0). Here k is in the reciprocal axes of the conventional cell."]}, "run_times": {"this_calculation": ["VASP, vdW-DF3-opt2 single point (8 atoms, 48 k-points, spin-polarised, light settings): 29 s on 16 vCPUs (AMD EPYC).", "The learned potential PET-OMat, finite-difference Hessian to precondition DFT's relaxation, 2 runs (8 atoms): 8 to 10 s each on 4 vCPUs (AMD EPYC).", "VASP, vdW-DF3-opt2 relaxation, 2 runs (8 atoms): 91 s (144 k-points, 3 steps) and 2.1 min (48 k-points, 5 steps) on 16 vCPUs (AMD EPYC).", "VASP, vdW-DF3-opt2 single point with band energies (8 atoms, 96 k-points, bands at 99 k-points): 88 s on 16 vCPUs (AMD EPYC).", "Together these used 91 vCPU-minutes."]}}